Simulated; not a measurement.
{"formula": "K2NdP2S7", "space_group": "P2_1/c", "property": "band gap", "method": {"name": "HSE06, without phonons or spin–orbit coupling", "program": "our DFT code", "known_error": "In our tests on six semiconductors with 4f electrons in the core, HSE06's gap was narrower than the measured one, mostly an edge of absorption, by 0.35 eV on average and by up to 0.6."}, "notes": ["HSE06's band edges were sought on its k-mesh, at points where the ground state's bands lie at or near their edges, and where its own levels pointed to a narrower gap. So a place that symmetry doesn't fix is usually taken from those bands, and is only rough.", "Real 4f levels can lie within the gap, and absorb light below it.", "Coordinates of k are in the reciprocal axes of the conventional cell.", "The remaining notes are on the crystal's structure and ground state.", "Nd is calculated as trivalent, with its 4f electrons held in the core, so their moment and levels are left out. Its PAW file is pslibrary's, regenerated with an added f projector that was set by agreement with VASP."], "caution": "The crystal's structure or ground state is in some doubt; see the notes after the results.", "structure": {"cell": {"a": 8.94, "b": 6.816, "c": 20.722, "beta": 107.63}, "sites": [["K", "4e", 0.1599, 0.0277, 0.3092], ["K", "4e", 0.2497, 0.5068, 0.4918], ["Nd", "4e", 0.339, 0.0295, 0.6506], ["P", "4e", 0.0411, 0.0081, 0.455], ["P", "4e", 0.4283, 0.5137, 0.3315], ["S", "4e", 0.041, 0.2396, 0.5991], ["S", "4e", 0.0688, 0.7439, 0.0986], ["S", "4e", 0.2111, 0.0112, 0.7622], ["S", "4e", 0.2745, 0.0302, 0.4936], ["S", "4e", 0.4131, 0.072, 0.2204], ["S", "4e", 0.4345, 0.7446, 0.394], ["S", "4e", 0.4803, 0.2273, 0.8918]], "relaxed_in": "r²SCAN+rVV10", "starting_structure": "a measured one from the Crystallography Open Database"}, "values": {"band_gap_eV": 3.3, "gap_type": "direct", "valence_top_at": "near k = (0.46, 0, −0.61)", "conduction_bottom_at": "near k = (0.46, 0, −0.61)", "least_direct_gap_eV": 3.3}, "ground_state": {"method": "r²SCAN+rVV10", "program": "our DFT code", "energy_above_hull_meV_per_atom": 0, "band_gap_eV": 2.59, "magnetic_order_without_4f_moments": "none"}, "notes_on_the_results": {"notes": ["The conduction bands are as low at the zone-boundary point k = (0.5, 0, 0), to within 0.01 eV.", "The remaining notes are on the crystal's structure and ground state.", "Learned potentials relaxed some other structures of this formula and put them higher, and DFT didn't calculate them, so one may still be lower."]}, "run_times": {"this_property": ["Our DFT code, HSE06 single point with band energies (48 atoms, 4 k-points, bands at 7 k-points): 12 min on 32 vCPUs (AMD EPYC)."]}}